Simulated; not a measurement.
{"formula": "AcAlH6", "space_group": "R-3m", "property": "refractive index and optical absorption", "method": {"name": "r²SCAN by independent particles, moved to HSE06's gap, without excitons, local fields, phonons or spin–orbit coupling", "program": "dft", "known_error": "In our tests on 54 crystals with direct gaps over 1.2 eV, it missed the refractive index measured below the gap by 3% on average, while Abbe numbers were about a quarter too high, and absorption near the edge was often only half the measured."}, "notes": ["The onsets share the error of HSE06's gap. In our tests on 150 semiconductors to which it gave 1 to 4 eV, HSE06 missed the measured gap by 0.3 eV on average, and was up to about 1 eV too narrow in ionic ones.", "Coordinates of k are in the reciprocal axes of the conventional cell.", "The remaining notes are on the crystal's structure and ground state.", "The gap in r²SCAN is typically 20 to 30% too narrow, by our tests."], "structure": {"cell": {"a": 6.71, "c": 6.504}, "sites": [["Ac", "3a", 0, 0, 0], ["Al", "3b", 0, 0, 0.5], ["H", "18h", 0.1154, 0.8846, 0.6676]], "relaxed_in": "r²SCAN", "starting_structure": "a calculated one, made by putting other elements into a structure from the Materials Project or the Crystallography Open Database and relaxing it with the learned potential PET-OMat"}, "values": {"refractive_index_at_long_wavelengths": 2.15, "electronic_permittivity": 4.62, "refractive_index_at_589_nm": 2.23, "refractive_index_at_589_nm_by_polarisation": {"across c": 2.21, "along c": 2.25}, "birefringence_at_long_wavelengths": 0.032, "birefringence_at_589_nm": 0.032, "abbe_number": 21, "onset_of_direct_absorption_at_1_per_μm_eV": 4.48, "onset_above_band_gap_eV": 0.96, "onset_of_direct_absorption_at_10_per_μm_eV": 4.86, "direct_absorption_at_589_nm_per_μm": 0, "efficiency_of_an_ideal_solar_cell_0.5_μm_thick_by_direct_absorption_percent": 0.0}, "ground_state": {"method": "r²SCAN", "program": "dft", "energy_above_hull_meV_per_atom": 0, "magnetic_order": "none"}, "notes_on_the_results": {"notes": ["Every transition is moved up by 0.51 eV, which makes the least direct gap 4.46 eV, as in HSE06. The band gap in HSE06 is 3.52 eV, and without phonons nothing is absorbed between the two.", "The transition across r²SCAN's least direct gap, at a point near k = (0.39, 0.39, 0), is weak: its Kane energy 2|p|²/m is 0.29 eV, as a mean over polarisations (0.42 across c and 0.03 along c). The first transition at that point whose mean Kane energy is 1 eV or more lies 1.24 eV higher.", "Some polarisation reaches 1 per μm at 4.47 eV, and at 4.73 eV all of them do, a spread of 0.26 eV. By axis, it is first reached at 4.47 eV across c and 4.73 eV along c.", "Up to 11 eV, the mean ε₂, smoothed by 0.1 eV, has peaks of 8.2 at 5.6 eV and 6.6 at 8.5 eV."]}, "run_times": {"this_property": ["HSE06 single point with band energies (8 atoms, 80 k-points, bands at 4 k-points): 14 s on 16 vCPUs (Intel Xeon).", "r²SCAN single point with independent-particle optics, 2 runs (8 atoms, 250 k-points): 6 s (1 k-point for the optics, 26 empty bands) and 2.6 min (33 empty bands, k·p interpolation between the k-points) on 4 vCPUs (Intel Xeon).", "Together these used 15 vCPU-minutes."]}}